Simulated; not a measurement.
{"formula": "C4H6ClCuN10", "space_group": "P2/c", "property": "Seebeck coefficient against doping and temperature", "of": {"carriers": "holes"}, "method": {"name": "Boltzmann equation at a constant relaxation time, on r²SCAN's bands with spin–orbit coupling and without rVV10", "program": "The DFT code and BoltzTraP2 26.3.1", "known_error": "In our tests on 18 doped crystals with gaps under 1 eV in r²SCAN, it missed 76 measured coefficients by 24 μV/K in the median, and nine in ten by under 100. Our checks add no k-points between the lines that a note describes, so a value can occasionally be off by several times what they show, above all where many bands cross near an edge, as in a supercell."}, "notes": ["The undoped values hang on the gap, and the coefficient above all on the assumption that electrons and holes have the same relaxation time.", "Each mass is that of one parabolic band with as many holes and the same conductivity or Seebeck coefficient. Those are of the holes alone, and count the undoped crystal's own among them.", "While one sign of carrier conducts, the coefficient depends on how the relaxation time changes with energy, and not on its length. The second set of values has scattering in proportion to the density of states, which in doped crystals missed measurements by more, nearly always falling short, and sometimes had the wrong sign.", "The highest power factor is sought among the dopings of 10¹⁷ to 10²¹ per cm³ that give the coefficient the carriers' own sign, and leave the Fermi level within 0.5 eV of the gap.", "Doping only moves the Fermi level in the static crystal's bands, which is crude at 10²¹ per cm³. Phonon drag and polarons are left out, and whether the crystal can be so doped or so heated isn't calculated.", "The remaining notes are on the crystal's structure and ground state.", "r²SCAN+rVV10 puts Cu's and Ag's filled d levels too high, so such a compound's gap is typically 0.6 to 1.1 eV too narrow, and can close."], "caution": "Some of these results are doubtful; see the notes after them.", "values": {"net_doping_per_cm3": [1e+18, 1e+19, 1e+20, 1e+21], "seebeck_coefficient_microvolt_per_K": {"300 K": [720, 537, 338, 128], "600 K": [228, 288, 345, 154], "900 K": [181, 188, 230, 172]}, "seebeck_coefficient_with_scattering_by_density_of_states_microvolt_per_K": {"300 K": [753, 571, 371, 156], "600 K": [313, 355, 361, 160], "900 K": [242, 246, 265, 168]}, "seebeck_coefficient_by_axis_microvolt_per_K": {"best conducting": {"300 K": [726, 538, 338, 128], "600 K": [292, 337, 348, 153], "900 K": [219, 223, 252, 171]}, "second": {"300 K": [null, null, null, null], "600 K": [-401, -388, 80, 300], "900 K": [-223, -220, -172, 215]}, "third": {"300 K": [-125, 530, 351, 195], "600 K": [null, null, null, null], "900 K": [null, null, null, null]}}, "conductivity_over_relaxation_time_1e18_per_ohm_m_s": {"300 K": [0.0053, 0.052, 0.52, 5.0], "600 K": [0.12, 0.14, 0.46, 4.1], "900 K": [0.58, 0.59, 0.73, 3.2]}, "conductivity_over_relaxation_time_by_axis_1e18_per_ohm_m_s": {"best conducting": {"300 K": [0.016, 0.15, 1.5, 15], "600 K": [0.33, 0.39, 1.4, 12], "900 K": [1.6, 1.6, 2.1, 9.4]}, "second": {"300 K": [null, null, null, null], "600 K": [0.032, 0.026, 0.015, 0.11], "900 K": [0.13, 0.13, 0.1, 0.16]}, "third": {"300 K": [9.8e-05, 0.0005, 0.0049, 0.043], "600 K": [null, null, null, null], "900 K": [null, null, null, null]}}, "undoped_seebeck_coefficient_microvolt_per_K": {"300 K": 252, "600 K": 220, "900 K": 181}, "undoped_seebeck_coefficient_with_scattering_by_density_of_states_microvolt_per_K": {"300 K": 278, "600 K": 307, "900 K": 242}, "undoped_seebeck_coefficient_by_axis_microvolt_per_K": {"best conducting": {"300 K": 436, "600 K": 286, "900 K": 218}, "second": {"300 K": -834, "600 K": -402, "900 K": -224}, "third": {"300 K": null, "600 K": null, "900 K": null}}, "undoped_conductivity_over_relaxation_time_1e18_per_ohm_m_s": {"300 K": 0.001, "600 K": 0.12, "900 K": 0.58}, "undoped_conductivity_over_relaxation_time_by_axis_1e18_per_ohm_m_s": {"best conducting": {"300 K": 0.0026, "600 K": 0.33, "900 K": 1.6}, "second": {"300 K": 0.00041, "600 K": 0.033, "900 K": 0.13}, "third": {"300 K": null, "600 K": null, "900 K": null}}, "undoped_carriers_of_each_sign_per_cm3": {"300 K": 1.2e+17, "600 K": 2e+19, "900 K": 1.3e+20}, "fermi_level_below_the_valence_band_top_eV": {"300 K": [-0.18, -0.12, -0.06, 0.02], "600 K": [-0.23, -0.22, -0.14, -0.01], "900 K": [-0.23, -0.22, -0.2, -0.05]}, "conductivity_mass_in_electron_masses": {"300 K": [5.4, 5.4, 5.4, 5.6], "600 K": [6.4, 6.4, 6.4, 6.9], "900 K": [8.2, 8.2, 8.3, 9.0]}, "seebeck_mass_in_electron_masses": {"300 K": [6.5, 6.5, 6.4, 4.9], "600 K": [3.9, 3.9, 3.9, 3.2], "900 K": [3.0, 3.0, 2.9, 2.6]}, "highest_power_factor_over_relaxation_time_1e10_W_per_m_K2_s": {"300 K": 9.6, "600 K": 10, "900 K": 9.5}, "doping_at_that_power_factor_per_cm3": {"300 K": 5e+20, "600 K": 7e+20, "900 K": 9e+20}, "seebeck_coefficient_at_that_power_factor_microvolt_per_K": {"300 K": 190, "600 K": 194, "900 K": 181}, "gap_of_these_bands_eV": 0.45}, "structure": {"cell": {"a": 8.542, "b": 6.125, "c": 9.855, "beta": 107.14}, "sites": [["Cu", "2e", 0, 0.2097, 0.25], ["C", "4g", 0.1748, 0.0786, 0.9652], ["C", "4g", 0.3228, 0.4006, 0.0996], ["N", "4g", 0.0538, 0.0735, 0.0281], ["N", "4g", 0.189, 0.0409, 0.3561], ["N", "4g", 0.2987, 0.2221, 0.9991], ["N", "4g", 0.3225, 0.0341, 0.825], ["N", "4g", 0.3883, 0.1927, 0.9106], ["H", "4g", 0.2132, 0.4974, 0.5712], ["H", "4g", 0.3411, 0.3338, 0.2055], ["H", "4g", 0.4288, 0.494, 0.094], ["Cl", "2e", 0, 0.5667, 0.25]], "relaxed_in": "r²SCAN+rVV10", "starting_structure": "a measured one from the Crystallography Open Database"}, "ground_state": {"method": "r²SCAN+rVV10", "program": "dft", "energy_above_hull_meV_per_atom": 385, "magnetic_order": "none"}, "notes_on_the_results": {"notes": ["The undoped crystal's own electrons and holes change the coefficient by 10 μV/K or more up to 10¹⁸ per cm³ at 300 K, up to 10²⁰ at 600 K and up to 10²⁰ at 900 K, and the second set's often at heavier doping and lower temperature too. Those values hang on the gap, and on giving electrons and holes the same relaxation time. r²SCAN usually makes a gap too narrow.", "The holes are so heavy that they may hop rather than move in bands, which the calculation assumes.", "The bands have a gap of 0.45 eV, against a gap of 0.45 eV without spin–orbit coupling.", "Within 0.3 eV of their top, the valence bands have maxima at the zone-boundary point k = (0.5, 0, 0) (one valley), at the zone-boundary point k = (0.5, 0, 0) (one valley, 0.16 eV lower), at the zone-boundary point k = (0.5, 0, −0.5) (one valley, 0.24 eV lower) and at the zone-boundary point k = (0, 0, 0.5) (one valley, 0.25 eV lower). Here k is in the reciprocal axes of the conventional cell. Valleys with a barrier of under 15 meV between them count as one. Where two bands cross, the interpolation can make the crossing look like a valley.", "The sums count the calculated bands' states within 1.2 eV of the band edges, with BoltzTraP2's limit on the Fermi function's argument (fd._FD_XMAX) set to 60. For the second set, our script finds the mean squared velocity at each energy in bins of 0.005 meV, on up to eight randomly shifted k-meshes.", "BoltzTraP2 interpolated the bands from 738 k-points that symmetry leaves distinct, and misses further points near the edges by about 1 meV. The crystal's lattice planes lie up to 9.4 Å apart, so each k-point near a band edge was put on a line of 16 across the zone, at right angles to those planes. As a check, the sums were repeated with lines of half as many, and with a Fourier series that is smoother from one line to the next, each time with other random shifts. That changes the given tables of Seebeck coefficients and conductivities by 5% or less, with a coefficient's size taken as at least 86 μV/K and at most 500. Any that it changes by over 5%, or doesn't give, is null, as is an axis's coefficient wherever its conductivity is. So is any mass or power factor that rests on one, or itself changes by over 10%, or whose best doping isn't settled.", "The values without an axis are for grains of all orientations side by side. In so low a symmetry the axes are the conductivity's principal ones, which are found anew at each doping and temperature. It can conduct under 5% as well along the second and along the third as it does at best, so the coefficient there is of little use, and a few carriers of the other sign can set it."]}, "run_times": {"this_property": ["r²SCAN single point, 2 runs (44 atoms): 9 s (24 k-points) and 12 s (80 k-points) on 16 vCPUs (AMD EPYC).", "r²SCAN single point with band energies, 2 runs (44 atoms, 48 k-points): 10 s (bands at 17 k-points) and 26 s (bands at 99 k-points) on 16 vCPUs (AMD EPYC).", "r²SCAN+SOC single point with band energies, 2 runs (44 atoms, 36 k-points): 83 s (bands at 28 k-points) and 3.5 min (bands at 147 k-points) on 16 vCPUs (Intel Xeon).", "r²SCAN+SOC single point with band energies, 3 runs (44 atoms, 36 k-points, bands at 199 k-points): 2.9 to 5.7 min each on 16 vCPUs (Intel Xeon), summing to 14 min.", "BoltzTraP2, band interpolation and Boltzmann transport, 3 runs (44 atoms, 11 bands): from 12 s (378 irreducible k-points) to 13 s (738 irreducible k-points) on 4 vCPUs (AMD EPYC), summing to 37 s.", "BoltzTraP2, band interpolation and search for valleys (44 atoms, 11 bands, 147 irreducible k-points): 2 s on 4 vCPUs (AMD EPYC).", "Together these used 5.3 vCPU-hours."]}}